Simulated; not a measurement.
{"formula": "Rb2AgTaS4", "space_group": "Fddd", "property": "vacancy", "of": {"defect": "Ta vacancy", "charge": 0}, "method": {"name": "r²SCAN+rVV10 supercell, relaxed in a fixed cell", "program": "dft", "known_error": "In 25 pure metals the vacancy's energy was 0.3 eV from the measured one on average and up to 1.1 eV off, and five vacancies other than O's in compounds with a gap were 0.2 to 1.1 eV too low; no alloy or metallic compound was checked, and of magnetic compounds only two oxides, whose O vacancies were 0.3 and 0.9 eV too high."}, "notes": ["It is in a supercell of 64 atoms that repeats every 11.8 Å.", "In the compound the chemical potential of Ta is at most its element's, and wherever it is lower, the vacancy costs less by as much.", "Only the neutral defect was calculated, though in a crystal with a gap a charged one may cost less.", "The values leave out spin–orbit coupling.", "The remaining notes are on the crystal's structure and ground state.", "r²SCAN+rVV10 puts Cu's and Ag's filled d levels too high, so such a compound's gap is typically 0.6 to 1.1 eV too narrow, and can close."], "structure": {"origin_choice": 2, "cell": {"a": 5.923, "b": 13.451, "c": 23.282}, "sites": [["Rb", "16g", 0.125, 0.125, 0.4443], ["Ag", "8a", 0.125, 0.125, 0.125], ["Ta", "8b", 0.125, 0.125, 0.625], ["S", "32h", 0.09, 0.274, 0.9322]], "relaxed_in": "r²SCAN+rVV10", "starting_structure": "a measured one from the Crystallography Open Database"}, "values": {"formation_energy_with_its_atom_put_in_its_element_eV": 6.27, "the_same_with_no_atom_moved_eV": 9.94, "element_as": "bcc Ta (space group Im-3m)", "change_of_net_moment_muB": 1.0}, "ground_state": {"method": "r²SCAN+rVV10", "program": "dft", "energy_above_hull_meV_per_atom": 0, "magnetic_order": "none"}, "notes_on_the_results": {"notes": ["Relaxing moves the nearest atoms: 4 S by between 1.91 Å inwards and 0.32 Å outwards. The distances that shorten by 0.4 Å or more, to under 3.6 Å, are 1 Ag–Rb from 4.01 to 3.53 Å, 2 S–S from 3.70 to 2.05 Å, 1 Ag–S from 4.64 to 3.32 Å, 1 S–S from 3.80 to 2.86 Å and 1 S–S from 3.80 to 3.29 Å. One further Ag atom moves by 1.4 Å.", "The crystal's gap in r²SCAN+rVV10 is 2.81 eV, and the vacancy leaves 1.0 electrons in it, about 0.4 eV above the valence band, and 1.0 electrons in it, about 1.0 eV above the valence band, and 1.0 empty states in it, about 1.9 eV above the valence band. Further filled levels lie up to about 0.3 eV above the valence band.", "A learned potential (PET-OMat) gave DFT its first guess. It also pushed the atoms around this vacancy to look for other minima, and the lowest that it reached in that way led DFT to the form that counts. Such a search can miss a still lower one. Six further starting structures for DFT had a new bond or two between the vacancy's anions, or one anion moved into the empty site. Those gave no clearly lower form. Also relaxed: the same site from its first guess, 0.02 eV higher (its largest move is S's 0.95 Å, its shortest new contact is S–S at 2.06 Å and its highest filled level lies about 1.1 eV above the valence band); the same site from a starting structure with bonded anions, 0.63 eV higher (its largest move is S's 1.38 Å, its shortest new contact is S–S at 1.98 Å and its highest filled level lies about 1.9 eV above the valence band); the same site from a starting structure with bonded anions, 0.65 eV higher (its largest move is S's 1.70 Å, its shortest new contact is S–S at 2.04 Å and its highest filled level lies about 1.8 eV above the valence band)."]}, "run_times": {"this_property": ["The learned potential PET-OMat, relaxations of a supercell with a vacancy (63 atoms, 1 defect position): 49 s on 16 vCPUs (Intel Xeon).", "r²SCAN+rVV10 relaxation in a fixed cell, 19 runs (6 k-points): from 40 s (63 atoms, 11 steps) to 2.4 min (63 atoms, spin-polarised, 6 steps) on 16 vCPUs, summing to 26 min.", "r²SCAN+rVV10 single point, 22 runs: from 24 s (63 atoms, 8 k-points, spin-polarised) to 1.7 min (63 atoms, 6 k-points, spin-polarised) on 16 vCPUs, summing to 22 min.", "r²SCAN+rVV10 single point, 2 runs (16 atoms): 20 s (24 k-points) and 28 s (32 k-points) on 4 vCPUs.", "Together these used 13 vCPU-hours.", "Its runs, timed or not, include those on the perfect crystal, but not any shared ones behind its element's energy."]}}